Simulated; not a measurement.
{"formula": "RhSbS4", "space_group": "C2/m", "property": "relaxed structure and formation energy", "method": {"name": "r²SCAN+rVV10", "program": "dft", "known_error": "On layered crystals in our tests, it missed measured formation enthalpies by 0.08 eV per atom and volumes by 1.9% on average. Its competing phases and elements may have used one too. Put on one zero, their energies agreed within 0.13 meV per atom in nine of ten, but about one magnetic run in fifty ended in another state."}, "notes": ["A learned potential took the relaxation's first steps, and DFT finished it. No distortion of lower symmetry was looked for, except any that an order of spins or orbitals brings, so the crystal may be unstable against one.", "The values with spin–orbit coupling rest on a further run, with no atom moved. All the others leave it out.", "The hull is built from a list of measured and predicted phases of these elements, in the same method. Most of those were relaxed by a learned potential and then loosely by DFT, which in a few left the potential's cell as it was.", "In our tests the cohesive energies of 22 transition metals missed by 0.4 eV per atom on average, and a compound carries its elements' errors in proportion.", "A label such as S1 counts that element's sites, in the structure's order.", "The formation energy is relative to fcc Rh, rhombohedral Sb and orthorhombic S₈.", "Our list of phases has no other structure of this formula, so none was compared.", "The gap in r²SCAN+rVV10 is typically 20 to 30% too narrow, by our tests."], "values": {"formation_energy_eV_per_atom": -0.459, "energy_above_hull_meV_per_atom": 0, "cohesive_energy_eV_per_atom": 3.95, "band_gap_eV": 1.3, "gap_is_direct": false, "least_direct_gap_eV": 1.61, "density_g_per_cm3": 4.7, "volume_Å3_per_atom": 20.76, "magnetic_order": "none", "formation_energy_with_spin_orbit_eV_per_atom": -0.455, "band_gap_with_spin_orbit_eV": 1.3, "least_direct_gap_with_spin_orbit_eV": 1.61, "dimensions_of_bonding": 2, "is_polar": false, "nearest_neighbours_Å": {"Rh–S": 2.37, "Sb–S": 2.49}, "neighbours": {"Rh": "6 S (2 at 2.37 and 4 at 2.39 Å) [RhS₆ octahedron, angles 83 to 97°]", "Sb": "6 S (2 at 2.49 and 4 at 2.55 Å) [SbS₆ octahedron, angles 84 to 96°]", "S1": "1 Rh at 2.37 Å and 2 Sb at 2.55 Å", "S2": "2 Rh at 2.39 Å and 1 Sb at 2.49 Å"}, "shortest_distances_of_other_pairs_Å": {"Rh–Sb": 3.56, "Rh–Rh": 3.57, "Sb–Sb": 3.57}, "lowest_mixture_of_other_formulas": [{"formula": "Rh3S8", "space_group": "P2_1/c", "share_of_atoms": 0.524, "formation_energy_eV_per_atom": -0.525, "structure_is_by_analogy": true}, {"formula": "Sb2S3", "space_group": "Pnma", "share_of_atoms": 0.357, "formation_energy_eV_per_atom": -0.319, "structure_is_from": "the Materials Project"}, {"formula": "RhSbS3", "space_group": "Pnma", "share_of_atoms": 0.119, "formation_energy_eV_per_atom": -0.502, "structure_is_from": "Alexandria"}], "energy_above_that_mixture_meV_per_atom": -10}, "structure": {"cell": {"a": 11.545, "b": 3.573, "c": 6.148, "beta": 100.78}, "sites": [["Rh", "2a", 0, 0, 0], ["Sb", "2d", 0, 0.5, 0.5], ["S", "4i", 0.1236, 0, 0.3546], ["S", "4i", 0.3873, 0, 0.1127]], "relaxed_in": "r²SCAN+rVV10", "before_relaxation": {"source": "a calculated one from the Alexandria database", "space_group": "C2/m", "cell": {"a": 12.618, "b": 3.613, "c": 6.219, "beta": 99.84}, "sites": [["Rh", "2a", 0, 0, 0], ["Sb", "2d", 0, 0.5, 0.5], ["S", "4i", 0.1133, 0, 0.3497], ["S", "4i", 0.3974, 0, 0.1155]]}}, "notes_on_the_results": {"notes": ["Through its 6 S, Rh shares edges with 2 Rh and 4 Sb. Through its 6 S, Sb shares edges with 4 Rh and 2 Sb.", "The strongest bonds, judged by their lengths, form layers, and the shortest contact between those is S–S at 3.60 Å.", "No moments survive from a start with parallel spins.", "The band gap is indirect, from a point near k = (0, 0.11, 0) to the zone-boundary point k = (0.5, 0.5, −0.5). The least direct gap lies at Γ. Here k is in the reciprocal axes of the conventional cell."]}, "run_times": {"relaxation_and_ground_state": ["The learned potential PET-MAD, first guess at the structure, which DFT may not use (6 atoms): 15 s on 4 vCPUs (AMD EPYC).", "r²SCAN+rVV10 single point, 2 runs (6 atoms): 5 s (60 k-points) and 10 s (80 k-points, spin-polarised) on 4 vCPUs (AMD EPYC).", "r²SCAN+rVV10 relaxation (6 atoms, 80 k-points, 7 steps): 10 s on 4 vCPUs (AMD EPYC).", "r²SCAN+rVV10 relaxation (6 atoms, 324 k-points, 2 steps): 8 s on 16 vCPUs (AMD EPYC).", "r²SCAN+rVV10 single point with band energies, 2 runs (6 atoms, 80 k-points): 8 s (bands at 42 k-points) and 10 s (bands at 142 k-points) on 4 vCPUs.", "r²SCAN+rVV10+SOC single point with band energies (6 atoms, 60 k-points, bands at 13 k-points): 6 s on 16 vCPUs (AMD EPYC).", "Together these used 7.6 vCPU-minutes."]}}